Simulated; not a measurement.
{"formula": "Nd4Os6O19", "space_group": "I23", "property": "band gap", "method": {"name": "HSE06, without phonons or spin–orbit coupling", "program": "our DFT code", "known_error": "In our one test on a magnet of a 4d or 5d metal HSE06's gap was about 2 eV wider than the measured one, and in 44 magnetic insulators of 3d metals it missed by 0.7 eV on average."}, "notes": ["The least direct gap is taken within one spin.", "HSE06's band edges were sought on its k-mesh, at points where the ground state's bands lie at or near their edges, and where its own levels pointed to a narrower gap. So a place that symmetry doesn't fix is usually taken from those bands, and is only rough.", "Real 4f levels can lie within the gap, and absorb light below it.", "HSE06 with spin–orbit coupling isn't set up here for magnets.", "Spin–orbit coupling, which is left out, may change this gap.", "An atomic sphere holds only a third to three quarters of a 4d or 5d ion's spin.", "Coordinates of k are in the reciprocal axes of the conventional cell.", "The remaining notes are on the crystal's structure and ground state.", "Nd is calculated as trivalent, with its 4f electrons held in the core, so their moment and levels are left out. Its PAW file is pslibrary's, regenerated with an added f projector that was set by agreement with VASP.", "The ground state's band edges weren't searched for again with spin–orbit coupling, so its gap with that may be too wide. The ground state's two gaps alone don't show whether spin–orbit coupling has inverted the bands.", "The ground state's values with spin–orbit coupling are our DFT code's without it, plus the changes that VASP finds in r²SCAN, since our DFT code can't add it with our PAW files that hold 4f electrons in the core.", "The magnetic orders were compared without spin–orbit coupling, which is strong on Os, and can change which is lowest.", "r²SCAN can choose the wrong magnetic order, or give one to a crystal that really has none."], "caution": "Some of these results are doubtful; see the notes after them.", "values": {"band_gap_eV": 0.46, "gap_type": "indirect", "valence_top_at": "near k = (0.41, 0, 0)", "conduction_bottom_at": "Γ", "least_direct_gap_eV": 0.6, "least_direct_gap_at": "Γ", "band_gap_with_spin_orbit_eV": null, "sizes_of_the_largest_moments_within_atomic_spheres_μB": {"Os": 0.72}}, "structure": {"cell": {"a": 8.961}, "sites": [["Nd", "8c", 0.1581, 0.1581, 0.1581], ["Os", "12e", 0.3644, 0.5, 0], ["O", "2a", 0, 0, 0], ["O", "12d", 0.3211, 0, 0], ["O", "24f", 0.0267, 0.3406, 0.7179]], "relaxed_in": "r²SCAN", "starting_structure": "a measured one from the Crystallography Open Database"}, "ground_state": {"method": "r²SCAN", "program": "our DFT code", "energy_above_hull_meV_per_atom": 2, "band_gap_eV": 0.07, "band_gap_with_spin_orbit_eV": 0.05, "magnetic_order_without_4f_moments": "ferrimagnetic", "kind_of_order_is_decided_in_this_method": false}, "notes_on_the_results": {"notes": ["At their nearest, the two edges' k-points lie 0.29 Å⁻¹ apart.", "Both edges belong to the minority spin.", "HSE06 can hold up moments and open a false gap in a compound of a 4d or 5d metal that is really a metal, as many ruthenates and molybdates are.", "The remaining notes are on the crystal's structure and ground state.", "The magnetic order is undecided, since the lowest states are too close to rank with confidence.", "In its magnetic order, a distortion shifts atoms by up to 0.02 Å, which is averaged out in the structure that is given."]}, "run_times": {"this_property": ["Our DFT code, HSE06 single point with band energies, 3 runs (29 atoms, 3×3×3 k-mesh, spin-polarised): from 9.4 min (bands at 5 k-points) to 52 min (bands at 8 k-points) on 16 vCPUs (AMD EPYC), summing to 73 min.", "Our DFT code, PBEsol+U single point, 8 runs (29 atoms, 2×2×2 k-mesh, spin-polarised): 21 s to 4.9 min each on 4 vCPUs (AMD EPYC), summing to 13 min.", "Our DFT code, PBEsol+U search for the lowest filling of the orbitals (29 atoms, 2×2×2 k-mesh, spin-polarised, light settings): 15 min on 4 vCPUs (AMD EPYC).", "Together these used 21 vCPU-hours."]}}